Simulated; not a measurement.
{"material": "amorphous In₆₁Zn₃₀Sn₉ oxide", "nominal_atomic_percent": {"In": 25.47, "O": 58.25, "Sn": 3.76, "Zn": 12.53}, "how_its_cells_were_made": "The learned potential PET-MAD-S 1.6 cooled 6 melts of about 102 atoms (starting temperature 3100 to 3400 K) at 69 to 640 K/ps, with its pressure corrected to DFT's, to 45% of their starting temperature, and then to 300 K in a few ps. VASP, in r²SCAN+rVV10 without spin, then relaxed each glass's atoms and volume at 0 K. Springs kept the hot anions from pairing. So fast a quench leaves more disorder than a real glass has, and the composition may really crystallise or unmix.", "cell": "Number 3 of 6. One cell's values scatter about the glass's.", "atoms_in_the_cell": {"In": 26, "O": 60, "Sn": 4, "Zn": 13}, "structure": {"method": "A learned potential's quench, last relaxed in r²SCAN+rVV10 by our DFT code.", "cubic_cell_side_angstrom": 10.926, "positions_angstrom": {"In": [[9.13, 3.58, 3.73], [5.32, 0.57, 6.59], [5.09, 5.55, 6.56], [1.33, 1.48, 1.55], [3.6, 8.41, 7.23], [6.75, 7.43, 8.92], [1.64, 10.82, 6.56], [1.16, 4.88, 4.41], [8.58, 10.02, 0.52], [0.97, 9.4, 9.63], [9.75, 1.12, 6.57], [0.44, 6.26, 7.81], [3.97, 6.97, 3.71], [3.8, 3.96, 0.81], [7.83, 1.12, 9.1], [9.57, 7.18, 10.51], [6.93, 4.62, 0.61], [4.27, 2.87, 3.76], [3.62, 6.67, 9.94], [9.34, 6.95, 2.69], [9.3, 9.11, 7.65], [6.97, 0.99, 3.65], [6.18, 8.23, 1.58], [3.87, 10.46, 3.7], [5.44, 3.49, 8.92], [6.52, 5.3, 3.47]], "O": [[2.79, 2.8, 2.19], [1.39, 0.5, 10.53], [2.31, 9.0, 5.62], [9.35, 0.81, 10.48], [10.07, 5.63, 4.25], [8.16, 7.95, 1.19], [5.28, 9.68, 7.7], [2.07, 6.4, 3.27], [10.26, 7.71, 6.22], [8.19, 5.14, 2.17], [8.49, 1.99, 5.13], [4.75, 5.01, 4.56], [6.73, 0.07, 10.69], [5.79, 10.29, 4.89], [10.63, 7.88, 8.86], [10.57, 8.56, 3.26], [10.51, 0.51, 2.22], [7.58, 7.68, 6.9], [10.63, 10.59, 5.22], [7.88, 5.93, 9.94], [2.36, 5.33, 0.23], [4.39, 8.82, 2.55], [10.89, 10.59, 7.99], [5.73, 2.14, 5.09], [3.5, 1.4, 7.43], [5.38, 6.45, 2.19], [6.79, 4.55, 7.59], [7.7, 4.64, 5.05], [10.52, 9.1, 0.32], [0.03, 2.82, 0.5], [2.32, 7.14, 8.33], [8.01, 2.4, 2.4], [4.77, 7.5, 5.57], [8.16, 10.85, 7.32], [2.57, 10.06, 8.4], [9.38, 2.51, 8.26], [6.32, 1.88, 7.87], [1.73, 2.63, 8.94], [4.07, 10.73, 10.63], [8.2, 8.81, 9.52], [2.8, 0.74, 4.87], [5.11, 5.04, 10.42], [10.68, 6.26, 1.16], [4.93, 6.86, 8.19], [2.23, 10.51, 2.23], [7.64, 7.27, 4.19], [2.3, 8.09, 0.11], [5.51, 3.77, 2.09], [0.22, 3.17, 3.55], [7.45, 3.25, 10.04], [10.44, 5.15, 9.52], [9.46, 5.31, 7.17], [0.81, 1.91, 6.38], [1.31, 4.92, 6.52], [3.93, 4.21, 7.65], [4.32, 2.34, 10.37], [5.37, 8.11, 10.55], [7.9, 10.29, 2.63], [5.06, 1.0, 2.63], [2.64, 3.39, 4.99]], "Sn": [[2.3, 3.2, 7.04], [8.68, 4.38, 8.74], [2.98, 1.01, 9.38], [8.75, 6.39, 5.7]], "Zn": [[6.49, 8.58, 5.49], [7.12, 3.06, 6.2], [0.51, 8.64, 4.99], [9.58, 10.39, 3.63], [10.91, 1.83, 9.6], [0.53, 9.63, 1.91], [5.29, 1.04, 0.73], [1.59, 6.82, 1.42], [9.36, 1.87, 1.21], [5.5, 9.88, 9.6], [1.3, 1.88, 4.44], [0.48, 4.61, 0.17], [3.29, 9.49, 0.93]]}}, "density": {"method": "The volume that VASP's r²SCAN+rVV10 gave after the learned potential's quench.", "known_error": "It was 4% from the measured density (root mean square) in 45 oxide glasses and dense films.", "g_per_cm3": 6.71}, "thermal_conductivity": {"method": "Calculated by the harmonic theory of Allen and Feldman, in r²SCAN+rVV10 without spin, by our plane-wave PAW DFT code. That relaxed the cell's atoms again at its volume, to 0.003 eV/Å, and found its force constants by perturbation theory, at 500 eV and Γ. They were interpolated to 4×4×4 wavevectors, with the long-ranged forces of the Born charges. A mode's diffusivity sums its couplings to the others by the heat flux, and we gave that sum's delta function a Gaussian's standard deviation of 0.97 meV, which is four spacings of the lower half of the modes. The modes have Bose–Einstein statistics, and the structure is frozen at every temperature. Anharmonicity, the long free paths of sound waves, any electrons' heat and a film's interfaces are left out.", "known_error": "It usually reads low, and it failed its check on films. For about 55 bulk oxide glasses at room temperature, it gave a median 0.8 of the measured value, and 0.65 to 1.1 for eight in ten. About a quarter of those were measured as diffusivities, which we multiplied by our own heat capacities. For 19 oxide and nitride films the median was 0.8 too, but that range was 0.5 to 1.6, and it predicted the changes between one laboratory's films no better than assuming none. In–Zn and In–Ga–Zn oxides read 0.45 to 0.75, and no oxide of Hf or Zr could be checked. Other temperatures are nearly unchecked, and the cold values can be much lower still, as Si₃N₄'s was at 100 K.", "cautions": ["Some of these results are doubtful; see the notes after them."], "at_300_k_w_per_m_k": 0.857, "along_x_y_and_z_at_300_k_w_per_m_k": [0.864, 0.851, 0.857], "by_temperature_w_per_m_k": {"100 K": 0.48, "150 K": 0.632, "200 K": 0.738, "250 K": 0.809, "300 K": 0.857, "400 K": 0.914, "500 K": 0.945, "600 K": 0.963}, "notes_on_the_results": {"cautions": ["In this cell, some interpolated modes away from Γ are imaginary, and are left out."]}}, "dielectric_response": {"method": "Perturbation theory in r²SCAN+rVV10 by our DFT code, on a shifted 2×2×2 mesh, with the ions' part from the harmonic modes at Γ. One soft mode can dominate that part in a cell.", "known_error": "These weren't themselves checked against measurements. In 356 oxide cells both constants were a median 2% above those of a method in VASP, whose static constant erred by about 25% against measured oxides. That one was 1.6 to 1.8 times too high for five of nine films with much La or Zr, and only 0.4 to 0.6 of the four highest measured constants, those of Nb₂O₅, SrTa₂O₆, LaLuO₃ and a bismuth borate.", "electronic_dielectric_constant": 4.56, "static_dielectric_constant": 16.4, "mean_born_charges_e": {"In": 3.27, "O": -2.15, "Sn": 4.02, "Zn": 2.13}}, "notes_on_the_results": {"remarks": ["2 of the 6 melts showed Bragg peaks at first, and ended amorphous only when cooled again, faster."]}, "run_times": ["r²SCAN+rVV10 relaxation, perturbation theory with a field and Allen–Feldman sums in our DFT code (103 atoms): 880 s on 16 vCPUs (Intel Xeon)."]}